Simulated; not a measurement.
{"formula": "Na2In2Se3S", "space_group": "C2", "property": "orbital make-up of the electronic states", "method": {"name": "r²SCAN+rVV10, with Löwdin's projections of the states", "program": "our DFT code", "known_error": "In our tests on 61 crystals, our DFT code and VASP agreed within 0.05 eV on a centre and 1 point on a share nine times in ten, but another choice of orbitals often changes a share by 10 to 60% of itself, and typically moves a centre by 0.1 eV, or by 0.3 for an early metal's d and 0.7 for a metal's p."}, "notes": ["Our DFT code projects the states on free atoms' orbitals, made orthogonal by Löwdin's method, and our own script averages over energy, so counts and shares are approximate.", "A shell's centre is the mean energy of the middle 80% of its filled states, over all its element's atoms, and its marks are the means around their 10% and 90% points. Its count includes its share of the bonds, so a formally empty shell has one too.", "Energies are from the valence-band top, and states are counted down to −17 eV. A shell may have gaps between its marks, so its centre is a mean and needn't be a level. Weight in a distant band can pull a mark far out, and the centre too.", "The shares of the highest filled and the lowest empty state are means over any states that are degenerate with them. Those within 0.3 eV can differ, since a flatter band nearby can outweigh that state.", "These states are calculated without spin–orbit coupling, which would split In 5p and Se 4p.", "The remaining notes are on the crystal's structure and ground state.", "The gap in r²SCAN+rVV10 is typically 20 to 30% too narrow, by our tests."], "caution": "Some of these results are doubtful; see the notes after them.", "values": {"filled_shells": {"In 5s": {"electrons_per_atom": 1.0, "centre_eV": -5.71, "lower_mark_eV": -12.2, "upper_mark_eV": -3.8}, "In 5p": {"electrons_per_atom": 1.6, "centre_eV": null, "lower_mark_eV": null, "upper_mark_eV": -1.3}, "Se 4p": {"electrons_per_atom": 4.8, "centre_eV": -1.48, "lower_mark_eV": -3.9, "upper_mark_eV": -0.5}, "S 3p": {"electrons_per_atom": 4.9, "centre_eV": -1.79, "lower_mark_eV": -4.2, "upper_mark_eV": -0.6}}, "shares_within_0.3_eV_of_the_valence_band_top_percent": {"Se 4p": 80, "S 3p": 16, "In 5p": 1, "the rest": 3}, "shares_within_0.3_eV_of_the_conduction_band_bottom_percent": {"In 5s": 25, "Se 4p": 19, "S 3p": 5, "In 5p": 1, "the rest": 51}, "shares_of_the_highest_filled_state_percent": {"Se 4p": 78, "S 3p": 20, "the rest": 2}, "shares_of_the_lowest_empty_state_percent": {"In 5s": 24, "Se 4p": 15, "S 3p": 4, "the rest": 58}}, "structure": {"cell": {"a": 11.921, "b": 6.788, "c": 6.721, "beta": 123.3}, "sites": [["Na", "4c", 0.1143, 0, 0.8552], ["In", "4c", 0.1234, 0.5148, 0.3775], ["Se", "2a", 0, 0.2973, 0], ["Se", "4c", 0.2501, 0.2641, 0.7202], ["S", "2b", 0, 0.7199, 0.5]], "relaxed_in": "r²SCAN+rVV10", "starting_structure": "a calculated one from the Open Quantum Materials Database"}, "ground_state": {"method": "r²SCAN+rVV10", "program": "our DFT code", "energy_above_hull_meV_per_atom": 49, "magnetic_order": "none"}, "notes_on_the_results": {"notes": ["Part of In 5p lies far down, among the s bands, which pull its lower mark down to −11.8 eV, and can pull its centre too, which comes out at −4.72 eV, so neither is given as a value.", "The rest of the states lies in shells that aren't named, such as most elements' outer s, or in no orbital, as between the atoms. At the conduction-band bottom it is so large that the named shells are a poor description. Most metals' empty p shells aren't projected on, so their neighbours' counts and shares take in part of that weight."]}, "run_times": {"this_property": ["Our DFT code, r²SCAN+rVV10 single point with density of states (8 atoms, 5×5×5 k-mesh, 1,210-point k-mesh for the density of states): 41 s on 16 vCPUs (AMD EPYC)."]}}